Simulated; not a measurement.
{"formula": "Ni2V3W(PO4)6", "space_group": "P1", "property": "refractive index and optical absorption", "method": {"name": "r²SCAN+U by independent particles, moved to HSE06's gap, without excitons, local fields, phonons or spin–orbit coupling", "program": "dft", "known_error": "We have no test on magnets, and in our tests on 54 other crystals with direct gaps over 1.2 eV, it missed the refractive index measured below the gap by 3% on average."}, "notes": ["In a magnet one shift for all transitions is crude, and those within an ion's own shell, which colour many such crystals, are missing. If p, d or f levels of W form a band edge, spin–orbit coupling mixes them, which can brighten a weak or forbidden transition, though not one that parity forbids.", "Spin–orbit coupling, which is left out, may change the gap and this spectrum.", "The onsets share the error of HSE06's gap. In our tests on 44 magnetic insulators of 3d metals, HSE06 missed the measured gap, mostly an edge of absorption, by 0.7 eV on average, and was usually too wide.", "Coordinates of k are in the reciprocal axes of the conventional cell.", "The remaining notes are on the crystal's structure and ground state.", "The gap in r²SCAN+U may be too narrow, but a U on Mo or W can also open a gap in a crystal that is really a metal.", "The magnetic orders were compared without spin–orbit coupling, which is strong on W, and can change which is lowest.", "r²SCAN+U can choose the wrong magnetic order, or give one to a crystal that really has none.", "With a U, an order of the d orbitals can distort a crystal far more than it really does."], "caution": "Some of these results are doubtful; see the notes after them.", "structure": {"cell": {"a": 8.39, "b": 8.449, "c": 8.468, "alpha": 60.9, "beta": 61.32, "gamma": 61.31}, "sites": [["Ni", "1a", 0, 0, 0], ["Ni", "1a", 0.4996, 0.4997, 0.496], ["V", "1a", 0.1444, 0.1406, 0.1404], ["V", "1a", 0.3575, 0.3603, 0.3605], ["V", "1a", 0.8582, 0.8624, 0.8593], ["W", "1a", 0.6446, 0.6441, 0.6432], ["P", "1a", 0.0514, 0.7552, 0.4542], ["P", "1a", 0.2468, 0.5449, 0.9619], ["P", "1a", 0.4538, 0.0492, 0.7524], ["P", "1a", 0.5463, 0.9628, 0.2471], ["P", "1a", 0.7545, 0.4547, 0.0491], ["P", "1a", 0.961, 0.2482, 0.5439], ["O", "1a", 0.0001, 0.8241, 0.6096], ["O", "1a", 0.0567, 0.9101, 0.2564], ["O", "1a", 0.0918, 0.7436, 0.9417], ["O", "1a", 0.111, 0.324, 0.506], ["O", "1a", 0.1888, 0.3869, 0.9909], ["O", "1a", 0.2463, 0.5954, 0.4414], ["O", "1a", 0.257, 0.0546, 0.9059], ["O", "1a", 0.3203, 0.5043, 0.1131], ["O", "1a", 0.3893, 0.9928, 0.1854], ["O", "1a", 0.4111, 0.5658, 0.7594], ["O", "1a", 0.4439, 0.244, 0.5909], ["O", "1a", 0.5008, 0.889, 0.6785], ["O", "1a", 0.5038, 0.1119, 0.3217], ["O", "1a", 0.5641, 0.7585, 0.4119], ["O", "1a", 0.5933, 0.4427, 0.2428], ["O", "1a", 0.6103, 0.0009, 0.8232], ["O", "1a", 0.6794, 0.5001, 0.8889], ["O", "1a", 0.7457, 0.9419, 0.094], ["O", "1a", 0.757, 0.4121, 0.5655], ["O", "1a", 0.8228, 0.6125, 0.9992], ["O", "1a", 0.8899, 0.6803, 0.4984], ["O", "1a", 0.9097, 0.2583, 0.0548], ["O", "1a", 0.9416, 0.0928, 0.7435], ["O", "1a", 0.992, 0.1922, 0.3863]], "relaxed_in": "r²SCAN+U (U = 2.4 eV on Ni, 1 eV on V and 3 eV on W)", "starting_structure": "a calculated one from the Materials Project"}, "values": {"refractive_index_at_long_wavelengths": 1.83, "electronic_permittivity": 3.33, "refractive_index_at_589_nm": 1.95, "refractive_index_at_589_nm_by_polarisation": {"at 31° from c": 1.91, "at 15° from a": 1.94, "at 50° from b": 2.0}, "birefringence_at_long_wavelengths": 0.047, "birefringence_at_589_nm": 0.083, "abbe_number": null, "onset_of_direct_absorption_at_1_per_μm_eV": 2.17, "onset_above_band_gap_eV": 0.02, "onset_of_direct_absorption_at_10_per_μm_eV": 4.48, "direct_absorption_at_589_nm_per_μm": 0, "efficiency_of_an_ideal_solar_cell_0.5_μm_thick_by_direct_absorption_percent": 13.0}, "ground_state": {"method": "r²SCAN+U", "program": "dft", "energy_above_hull_meV_per_atom": 36, "magnetic_order": "ferrimagnetic", "kind_of_order_is_decided_in_this_method": false}, "notes_on_the_results": {"notes": ["Every transition is moved up by 0.79 eV, which makes the least direct gap 2.17 eV, as in HSE06. That is also its band gap, to within 0.02 eV.", "The transition across r²SCAN+U's least direct gap, at the zone-boundary point k = (0.5, 0, 0), is weak: its Kane energy 2|p|²/m is 0.02 eV, as a mean over polarisations. No transition at that point up to 3.0 eV higher has a mean Kane energy of 1 eV.", "Up to 9 eV, the mean ε₂, smoothed by 0.1 eV, has peaks of 0.29 at 3.7 eV, 2.1 at 5.0 eV and 1.8 at 7.1 eV.", "The mean index doesn't rise from 656 nm to 486, where it is 1.88 and 1.88, so it has no Abbe number.", "Sunlight (AM1.5G) offers 11.4 mA/cm² above the band gap of 2.16 eV, of which a film 500 nm thick on a mirror, with no reflection at its front, absorbs 7.7. With only the radiative loss of a perfect absorber with that gap, a film's efficiency would be 13.0%.", "HSE06 can hold up moments and open a false gap in a compound of a 4d or 5d metal that is really a metal, as many ruthenates and molybdates are.", "The remaining notes are on the crystal's structure and ground state.", "The crystal's structure is within 0.1 Å of space group R3.", "The crystal's relaxation began in space group R3 with 36 atoms in the primitive cell, and didn't keep that symmetry.", "The magnetic order is undecided, since the lowest states are too close to rank with confidence.", "The ground state's band edges weren't searched for again with spin–orbit coupling, so its gap with that may be too wide."]}, "run_times": {"this_property": ["HSE06 single point with band energies, 2 runs (36 atoms, 3×3×3 k-mesh, bands at 8 k-points, spin-polarised): 2.7 to 3.2 min each on 32 vCPUs (AMD EPYC).", "PBEsol+U single point, 2 runs (36 atoms, 8 k-points, spin-polarised): 33 to 43 s each on 4 vCPUs (AMD EPYC).", "PBEsol+U search for the lowest filling of the orbitals (36 atoms, 8 k-points, spin-polarised, light settings): 5.4 min on 4 vCPUs (AMD EPYC).", "r²SCAN+U single point with independent-particle optics (36 atoms, 120 k-points, 60-point k-mesh for the optics, 260 bands, k·p interpolation between the k-points, spin-polarised): 5.0 min on 16 vCPUs (AMD EPYC).", "r²SCAN+U single point with independent-particle optics (36 atoms, 120 k-points, 1 k-point for the optics, 75 empty bands, spin-polarised): 8.3 min on 16 vCPUs (AMD EPYC).", "Together these used 7.1 vCPU-hours."]}}